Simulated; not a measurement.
{"formula": "Y4Zr3O12", "space_group": "P1", "property": "surface energy and band edges", "of": {"face": "(1 2 -3)", "terminations": ["Y4Zr3O12, with Y4Zr3O12 at 1.83 Å beneath it as cut", "Y4Zr3O12, with Y4Zr3O12 at 1.83 Å beneath it as cut"]}, "method": {"name": "r²SCAN on a slab, with HSE06 for the band edges that are marked so", "program": "dft", "known_error": "In our tests on ten faces, ionisation energies were on average 0.4 eV off in HSE06 and 0.8 in r²SCAN, and up to 1.1 and 1.7 too low (MgO), and seven faces' affinities 0.3 and 0.4 eV off on average, and up to 0.9 and 1.2; the surface energy is untested."}, "notes": ["The band edges are the crystal's own, and leave out the face's states in the gap, which either side may hold.", "The cut breaks 9.6 Y–O (2.21 to 2.68 Å) and 8.1 Zr–O (2.06 to 2.57 Å) bonds per nm², for the two new faces together.", "The slab's two sides end in the same planes, but their atoms may lie differently, so its energy and stress are their means, and any pair of numbers has one for each.", "The slab is bare and stoichiometric. A learned potential (PET-OMat) chose its cut and starting positions, from which r²SCAN relaxed it, with its middle held. A reconstruction may have been missed.", "The remaining notes are on the crystal's structure and ground state.", "The gap in r²SCAN is typically 20 to 30% too narrow, by our tests."], "caution": "Some of these results are doubtful; see the notes after them.", "structure": {"cell": {"a": 6.373, "b": 6.394, "c": 6.392, "alpha": 98.85, "beta": 99.26, "gamma": 99.69}, "sites": [["Y", "1a", 0, 0, 0], ["Y", "1a", 0.0912, 0.2527, 0.5551], ["Y", "1a", 0.3928, 0.7812, 0.7246], ["Y", "1a", 0.5581, 0.0796, 0.2558], ["Zr", "1a", 0.3122, 0.5295, 0.1651], ["Zr", "1a", 0.7021, 0.3934, 0.8627], ["Zr", "1a", 0.8401, 0.7004, 0.4696], ["O", "1a", 0.0188, 0.3544, 0.954], ["O", "1a", 0.106, 0.9509, 0.679], ["O", "1a", 0.1141, 0.5733, 0.4223], ["O", "1a", 0.2724, 0.2283, 0.2738], ["O", "1a", 0.2769, 0.8077, 0.0493], ["O", "1a", 0.3815, 0.4461, 0.8044], ["O", "1a", 0.5209, 0.783, 0.4239], ["O", "1a", 0.6262, 0.0795, 0.9188], ["O", "1a", 0.6447, 0.4837, 0.1815], ["O", "1a", 0.7534, 0.3165, 0.5493], ["O", "1a", 0.7715, 0.7043, 0.7838], ["O", "1a", 0.8764, 0.9546, 0.2981]], "relaxed_in": "r²SCAN", "starting_structure": "a calculated one from the Materials Project", "slab": {"atoms": 171, "thickness_A": 16.5, "surface_cell": {"a": 9.11, "b": 15.19, "gamma": 78.9}}}, "values": {"mean_surface_energy_J_per_m2": 1.36, "ionisation_energy_eV": [5.84, 5.87], "electron_affinity_eV": [1.01, 1.03], "ionisation_energy_hse06_eV": [6.53, 6.58], "electron_affinity_hse06_eV": [0.59, 0.64], "filled_surface_states_above_valence_top_eV": 0.71, "empty_surface_states_below_conduction_bottom_eV": 0.37, "mean_tensile_surface_stress_averaged_over_directions_N_per_m": 1.3, "outer_atoms_move_out_from_slab_middle_A": [{"O": {"least": -1.17, "greatest": 0.56}, "Y": {"least": -0.22, "greatest": 0.09}, "Zr": {"least": -0.25, "greatest": -0.09}}, {"O": {"least": -0.18, "greatest": 0.68}, "Y": {"least": -0.13, "greatest": 0.04}, "Zr": {"least": -0.26, "greatest": -0.11}}]}, "ground_state": {"method": "r²SCAN", "program": "dft", "energy_above_hull_meV_per_atom": 7, "magnetic_order": "none"}, "notes_on_the_results": {"notes": ["Relaxing forms new Y–O bonds of 2.30 Å in place of severed ones.", "It moves O atoms by up to 1.9 Å, so the values are of a face that has rearranged, and may no longer end as it was cut.", "The lowest of the face's empty states lies only 1.37 eV under the lower of the two vacuum levels. If it's on that side, it may reach well outside the face.", "The remaining notes are on the crystal's structure and ground state.", "The crystal lies 7 meV per atom above another structure of this formula, one from the Materials Project in space group P-1."]}, "run_times": {"this_property": ["The learned potential PET-OMat, first guess at the structure, which DFT may not use (19 atoms): 15 s on 4 vCPUs (AMD EPYC).", "The learned potential PET-OMat, screening and relaxations of candidate slabs, 5 runs (at most 128 atoms): from 78 s (1 face) to 16 min (22 faces) on 16 vCPUs (AMD EPYC), summing to 23 min.", "r²SCAN single point, 20 runs: from 9 s (19 atoms, 72 k-points) to 12 min (171 atoms, 24 k-points, cell with vacuum) on 16 vCPUs (AMD EPYC), summing to 36 min.", "r²SCAN single point (19 atoms, 64 k-points): 25 s on 4 vCPUs (AMD EPYC).", "r²SCAN relaxation in a fixed cell, 6 runs (cell with vacuum): from 38 s (76 atoms, 6 k-points, 5 steps) to 2.6 min (171 atoms, 4 k-points, 7 steps) on 16 vCPUs (AMD EPYC), summing to 10 min.", "r²SCAN single point with band energies, 3 runs (cell with vacuum): from 2.5 min (114 atoms, 8 k-points, bands at 17 k-points) to 5.6 min (171 atoms, 6 k-points, bands at 14 k-points) on 16 vCPUs (AMD EPYC), summing to 14 min.", "r²SCAN single point with band energies, 2 runs (19 atoms, bands at 1 k-point): 13 s (3×3×3 k-mesh) and 14 s (36 k-points) on 4 vCPUs (AMD EPYC).", "HSE06 single point with band energies (19 atoms, 3×3×3 k-mesh, bands at 7 k-points): 26 s on 16 vCPUs (AMD EPYC).", "HSE06 single point, 3 runs (2 k-points, cell with vacuum): from 63 s (76 atoms) to 2.6 min (114 atoms) on 16 vCPUs (AMD EPYC), summing to 6.1 min.", "Together these used 24 vCPU-hours.", "These runs were for 5 cuts of its faces together."]}}